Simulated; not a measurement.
{"formula": "Sr3CdIrO6", "space_group": "R-3c", "property": "band gap", "method": {"name": "HSE06, without phonons or spin–orbit coupling", "program": "The DFT code (and the DFT code for the ground state's spin–orbit coupling)", "known_error": "In our one test on a magnet of a 4d or 5d metal HSE06's gap was about 2 eV wider than the measured one, and in 44 magnetic insulators of 3d metals it missed by 0.7 eV on average."}, "notes": ["The least direct gap is taken within one spin.", "HSE06's band edges were sought on its k-mesh, at points where the ground state's bands lie at or near their edges, and where its own levels pointed to a narrower gap. So a place that symmetry doesn't fix is usually taken from those bands, and is only rough.", "HSE06 with spin–orbit coupling isn't set up here for magnets.", "Spin–orbit coupling, which is left out, may change this gap.", "An atomic sphere holds only a third to three quarters of a 4d or 5d ion's spin.", "Coordinates of k are in the reciprocal axes of the conventional cell.", "The remaining notes are on the crystal's structure and ground state.", "The ground state's two gaps alone don't show whether spin–orbit coupling has inverted the bands.", "The magnetic orders were compared without spin–orbit coupling, which is strong on Ir, and can change which is lowest.", "r²SCAN can choose the wrong magnetic order, or give one to a crystal that really has none."], "caution": "Some of these results are doubtful; see the notes after them.", "values": {"band_gap_eV": 1.28, "gap_type": "indirect", "valence_top_at": "zone-boundary point k = (0.5, 0.5, 0)", "conduction_bottom_at": "near k = (0.18, 0, 0.62)", "least_direct_gap_eV": 1.45, "least_direct_gap_at": "Γ", "band_gap_with_spin_orbit_eV": null, "sizes_of_the_largest_moments_within_atomic_spheres_μB": {"Ir": 0.5}}, "structure": {"cell": {"a": 9.629, "c": 11.688}, "sites": [["Sr", "18e", 0.3625, 0, 0.25], ["Cd", "6a", 0, 0, 0.25], ["Ir", "6b", 0, 0, 0], ["O", "36f", 0.0215, 0.1776, 0.3946]], "relaxed_in": "r²SCAN", "starting_structure": "a calculated one from the Materials Project"}, "ground_state": {"method": "r²SCAN", "program": "The DFT code, and the DFT code for spin–orbit coupling, in r²SCAN's locally collinear form", "energy_above_hull_meV_per_atom": 0, "band_gap_eV": 0.08, "band_gap_with_spin_orbit_eV": 0.37, "magnetic_order": "ferromagnetic", "kind_of_order_is_decided_in_this_method": false}, "notes_on_the_results": {"notes": ["Both edges belong to the minority spin.", "HSE06 can hold up moments and open a false gap in a compound of a 4d or 5d metal that is really a metal, as many ruthenates and molybdates are.", "The remaining notes are on the crystal's structure and ground state.", "The magnetic order is undecided, since the lowest states are too close to rank with confidence.", "A distortion to a lower symmetry strains the crystal by up to 0.9% and shifts atoms by up to 0.04 Å, which is averaged out in the structure that is given.", "Spin–orbit coupling takes the ground state's largest spin moment from 0.46 to 0.07 μB.", "The two runs' gaps are 0.37 eV with the coupling and 0.09 eV without it. The gap with the coupling is given as it stands, so its difference from the ground state's own gap includes the change of PAW data. With the coupling, single spins ended up to 17° from their starting order and axis, so its changes include that. The spins' common axis was held where it started, and another may be lower in energy.", "With spin–orbit coupling, Ir's spin density can point many ways within each atom, and r²SCAN has no unique form for that. The run with it takes the locally collinear form, which follows the spin's direction at each point. The gap and Ir's spin can depend strongly on that choice, and on the code. The projected form, which is the DFT code's default and takes only the spin along one axis, tends to give narrower gaps, and the multicollinear form wider ones. None is known to be the most accurate."]}, "run_times": {"this_property": ["HSE06 single point with band energies, 2 runs (22 atoms, 3×3×3 k-mesh, spin-polarised): 1.8 min (bands at 5 k-points) and 1.9 min (bands at 9 k-points) on 16 vCPUs (AMD EPYC)."]}}